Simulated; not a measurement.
{"formula": "P", "space_group": "Cmce", "property": "barrier to an atom's migration", "of": {"atom": "P", "mechanism": "vacancy", "path": "the easiest that leads in all three directions"}, "method": {"name": "r²SCAN+rVV10 in a supercell, on paths from nudged elastic bands in the learned potential PET-MAD", "program": "The DFT code, with UPET 0.3.1 and ASE 3.30 for the paths"}, "notes": ["The barrier is the least energy, above the lowest form of one isolated vacancy, at which the hops that were found join into one network in three directions. The energy to make the vacancy, its binding to other defects, and zero-point motion are left out.", "The supercell has 48 atoms and repeats every 9.9 Å, with the crystal's lattice held. The vacancy is neutral, since the crystal comes out as a metal. If the real one has a gap, its vacancy may be charged, and have another barrier.", "The potential's own values, the hops' lengths and the size corrections come from structures that the learned potential PET-MAD relaxed and DFT didn't. The potential was trained on r²SCAN.", "Each energy has its own size correction, for the strain between the defect and its periodic copies, which the potential finds in a cell of 288 atoms.", "The atoms may move in turn, so at the saddle the one that moves farthest needn't be in the bottleneck.", "Fixed settings of the search for hops, unless a run says otherwise: BFGS relaxes the defect's forms to 0.015 eV/Å or for 150 steps, whichever comes first. A band starts with 5 to 9 images between its ends, and has springs of 1 eV/Å² and the improved tangent. FIRE moves it to 0.3 eV/Å or for 25 steps, and then, with its top image climbing and looser limits for the others, to 0.04 eV/Å or for 80 steps. A band that passes a resting place is split there. A top image that hasn't settled is then moved on its own, by BFGS. A hop is given up if its ends relax to other places, if over 0.12 eV/Å is left on its top image, or if an atom jumps over 2.2 Å between images. In a larger cell BFGS relaxes each form and saddle to 0.01 eV/Å or for 110 steps, with a saddle kept from moving along its band. Any band still running 120 minutes into the search is stopped, and so is any relaxation at 180 minutes."], "caution": "Some of these results are doubtful; see the notes after them.", "structure": {"cell": {"a": 3.302, "b": 10.695, "c": 4.467}, "sites": [["P", "8f", 0, 0.0991, 0.0851]], "relaxed_in": "r²SCAN+rVV10", "starting_structure": "a measured one from the Crystallography Open Database"}, "values": {"barrier_in_all_three_directions_eV": 2.85, "hops_calculated_in_DFT": [{"between": "the split vacancy of 2.25 Å and the split vacancy of 2.25 Å", "atoms_move_by_Å": [3.71, 0.79, 0.79], "saddle_above_the_lowest_form_eV": 2.85}], "energy_above_the_lowest_form_eV": {"the split vacancy of 2.21 Å": 0.0, "the split vacancy of 2.25 Å": 0.15}, "neighbours_of_the_atom_that_moves_farthest": {"at_the_limiting_saddle": "2 P at 2.15 to 2.31 Å", "nearest_other_atom_there": "P at 2.69 Å", "nearest_P_there_had_they_not_moved": "1.77 to 2.39 Å", "nearest_P_when_it_is_on_its_lattice_site": "3 at 2.21 to 2.25 Å"}, "size_correction_in_the_barrier_eV": 0.04, "by_the_learned_potential_alone": {"barrier_in_all_three_directions_eV": null, "energies_along_the_limiting_hop_without_size_correction_eV": [0.24, 0.24, 0.16, 0.05, 0.0, 1.34, 2.5, 2.7, 2.46, 1.27, 0.01, 0.06, 0.16, 0.25, 0.24], "limiting_hop_bows_by_Å": 0.9}}, "ground_state": {"method": "r²SCAN+rVV10", "program": "dft", "energy_above_hull_meV_per_atom": 0, "magnetic_order": "none"}, "notes_on_the_results": {"notes": ["As the potential relaxes it, without DFT, the vacancy is split, with one P between two empty sites that lie 2.21 Å apart (that P has 3 P at 2.24 to 2.33 Å). It is 0.19 eV higher when split, with one P between two empty sites that lie 2.25 Å apart (that P has 4 P at 2.33 to 2.46 Å); 1.23 eV higher when spread out, with 2 P atoms off their sites in place of 3, whose sites span 3.49 Å; and 1.38 eV higher when split, with one P between two empty sites that lie 3.30 Å apart (that P has 3 P at 2.19 to 2.35 Å). A plain vacancy isn't stable.", "The path also needs 3 other kinds of hop, with lower saddles, which this calculation left to the potential.", "In the potential, and before any correction for the cell's size, the limiting hop has a resting place on the way, 2.70 eV below the saddle.", "On the potential's vacancy and saddle, r²SCAN+rVV10 found forces of 0.11 eV/Å (rms). Relaxing them in r²SCAN+rVV10 moved atoms by up to 0.10 Å. That took 1 step for the vacancy and 1 step for the saddle.", "From the top of the potential's first band for the limiting hop, the steps in DFT didn't reach a saddle. They ended close to that top, in a resting place 0.19 eV below the saddle. So the potential ran a new band from there to each end of the hop, and DFT corrected a hump on each, and kept the higher. The first band's top lies in a dip in the potential too, from which the new bands rise by up to 0.14 eV. So the potential's own barrier isn't given, and its energies along the hop miss those humps. The forces, moves and steps that are given for the saddle are counted from the new band's hump. The hop's bow and any size correction are those of the first band. The depth that is given above for the potential's resting place on the way is that of another one, and is counted from the first band's top.", "No barrier is given for the easiest path, since DFT didn't settle the saddle in 10 steps from the learned potential's structure.", "To the potential this lattice is squeezed, with a mean pressure of 1.2 GPa, which can shift its own values.", "In the supercell the potential has 0.24 eV for the saddle that limits its own easiest path, and on the same structures, with no atom moved, a second potential, PET-OMat, has 0.27 eV.", "The search follows a limited number of forms and hops, and can miss a lower path. Of 40 candidate hops, 8 were followed to a saddle.", "Fixed settings of DFT's correction of a hop: it takes up to 10 quasi-Newton steps, which start from the potential's force constants and move no atom over 0.2 Å. They end once the next is predicted to change the energy by under 0.02 eV, or 0.06 after the last that is allowed, and that change is added. A saddle whose first forces reach 0.15 eV/Å (rms), or whose estimated curvature isn't negative along the mode that the steps follow, is also tested by a step off it, if any step is left. If that mode neither curves downwards nor overlaps the band's direction by 0.3 or more, the point counts as a resting place. The potential then runs a new band, which starts with 7 images between its ends, from there to each end of the hop that lies over 0.5 Å away. On each, DFT corrects the highest hump at which the moving atom lies over 0.5 Å from the resting place, in the same way, and keeps the higher result.", "The remaining notes are on the crystal's structure and ground state.", "The ground state's bands, in r²SCAN+rVV10, touch or overlap only slightly, and that functional can close a real gap."]}, "run_times": {"this_property": ["The learned potential PET-MAD, relaxations and nudged elastic bands for a vacancy's hops (47 atoms, at least 8 paths, minima and saddles relaxed again with 287 atoms): 6.7 min on 16 vCPUs (AMD EPYC).", "The learned potential PET-MAD, finite-difference Hessian to precondition DFT's steps, 5 runs (47 atoms): 26 to 41 s each on 4 vCPUs (AMD EPYC), summing to 2.9 min.", "r²SCAN+rVV10 single point, 10 runs (47 atoms, 72 k-points): 60 s to 2.3 min each on 16 vCPUs, summing to 17 min.", "The learned potential PET-MAD, nudged elastic band from a resting place to one end of its hop, 2 runs (47 atoms): 89 s to 3.8 min each on 4 vCPUs (AMD EPYC).", "Together these used 6.9 vCPU-hours."]}}